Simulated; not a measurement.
{"material": "amorphous Ge₃₀Se₄₈Te₂₂", "nominal_atomic_percent": {"Ge": 30.0, "Se": 48.0, "Te": 22.0}, "how_its_cells_were_made": "A learned potential (a NEP) cooled 6 melts of about 100 atoms (starting temperature 1200 K) at 0.7 K/ps, under 0.3 GPa, and another, PET-MAD, annealed them. VASP, in r²SCAN+rVV10 without spin, then relaxed each glass's atoms and volume at 0 K. The melts were cooled under a load, which was chosen to bring six trial glasses near their measured densities. So fast a quench leaves more disorder than a real glass has, and the composition may really crystallise or unmix.", "cell": "Number 6 of 6. One cell's values scatter about the glass's.", "atoms_in_the_cell": {"Ge": 30, "Se": 48, "Te": 22}, "structure": {"method": "A learned potential's quench, last relaxed in r²SCAN+rVV10 by our DFT code.", "cubic_cell_side_angstrom": 14.646, "positions_angstrom": {"Ge": [[12.59, 13.79, 6.61], [2.19, 0.26, 10.08], [2.73, 3.74, 1.59], [11.36, 10.98, 14.62], [11.18, 7.68, 14.54], [2.49, 14.59, 6.54], [8.04, 8.77, 0.57], [11.96, 4.24, 1.5], [10.26, 10.16, 7.29], [8.34, 11.57, 11.93], [7.29, 4.68, 7.08], [11.03, 0.79, 9.68], [8.14, 1.87, 9.04], [13.41, 9.35, 5.21], [4.58, 2.37, 8.13], [7.41, 14.62, 1.64], [6.81, 12.3, 3.48], [8.15, 3.53, 1.46], [5.86, 6.91, 9.46], [3.55, 5.77, 12.21], [4.6, 11.99, 10.7], [14.0, 8.19, 13.08], [7.23, 9.98, 8.32], [4.26, 9.25, 11.79], [5.4, 6.18, 0.57], [8.88, 0.83, 13.33], [0.48, 9.69, 2.27], [14.56, 12.45, 5.66], [1.58, 1.86, 3.68], [9.94, 4.56, 4.5]], "Se": [[3.27, 6.06, 1.65], [3.84, 5.7, 9.85], [13.13, 0.7, 1.07], [7.26, 14.56, 4.04], [9.12, 14.35, 8.8], [8.99, 6.94, 14.08], [11.65, 9.23, 12.75], [9.6, 14.37, 0.89], [5.49, 4.86, 13.25], [7.78, 5.53, 9.27], [8.0, 2.44, 6.77], [5.08, 11.16, 12.9], [1.62, 13.34, 8.37], [5.22, 11.57, 5.14], [10.83, 12.14, 11.76], [5.9, 12.76, 1.32], [10.03, 3.65, 0.05], [8.5, 6.1, 5.64], [8.76, 10.91, 14.46], [9.29, 9.13, 9.23], [4.13, 14.24, 11.23], [2.46, 2.47, 9.24], [0.41, 0.63, 11.62], [12.93, 6.13, 14.29], [10.94, 5.97, 2.95], [0.17, 10.03, 14.58], [12.95, 0.9, 8.23], [6.5, 1.98, 0.66], [2.12, 13.01, 4.81], [11.56, 3.38, 5.78], [0.67, 3.87, 2.84], [3.04, 10.32, 10.04], [6.43, 12.07, 9.19], [6.03, 2.24, 10.02], [5.69, 8.51, 0.2], [6.39, 8.27, 11.29], [1.2, 1.88, 6.04], [11.52, 9.11, 1.71], [7.39, 13.76, 12.44], [3.84, 2.1, 2.97], [6.9, 5.44, 2.22], [8.2, 10.89, 6.34], [0.25, 10.34, 6.79], [11.31, 8.51, 5.88], [5.67, 8.32, 7.56], [2.83, 7.87, 13.05], [8.67, 2.75, 3.62], [4.8, 0.42, 6.75]], "Te": [[11.74, 12.03, 8.33], [4.73, 4.54, 6.63], [2.31, 13.58, 0.31], [12.72, 7.75, 9.55], [3.02, 10.19, 2.03], [13.99, 5.36, 6.22], [12.37, 1.88, 3.63], [0.76, 7.24, 9.91], [9.22, 11.27, 3.28], [1.25, 7.2, 7.19], [12.14, 5.4, 8.33], [2.34, 2.46, 14.02], [1.3, 4.54, 12.61], [14.57, 7.52, 3.75], [11.36, 14.55, 12.17], [0.36, 14.38, 2.35], [10.05, 3.15, 10.26], [13.28, 11.42, 3.53], [0.51, 13.13, 13.02], [8.18, 8.74, 3.17], [10.92, 14.39, 4.69], [4.15, 9.39, 4.36]]}}, "density": {"method": "The volume that VASP's r²SCAN+rVV10 gave after the learned potential's quench.", "known_error": "It was about 4% under the measured density in 32 chalcogenide glasses and films.", "g_per_cm3": 4.64}, "thermal_conductivity": {"method": "Calculated by the harmonic theory of Allen and Feldman, in r²SCAN+rVV10 without spin, by our plane-wave PAW DFT code. That relaxed the cell's atoms again at its volume, to 0.003 eV/Å, and found its force constants by perturbation theory, at 300 eV and Γ. They were interpolated to 4×4×4 wavevectors, with the long-ranged forces of the Born charges. A mode's diffusivity sums its couplings to the others by the heat flux, and we gave that sum's delta function a Gaussian's standard deviation of 0.36 meV, which is four spacings of the lower half of the modes. The modes have Bose–Einstein statistics, and the structure is frozen at every temperature. Anharmonicity, the long free paths of sound waves, any electrons' heat and a film's interfaces are left out.", "known_error": "It usually reads low, and it failed its check on changes. For about 35 chalcogenide glasses and films at room temperature, it gave a median of about 0.75 of the measured value, and 0.6 to 1.15 for eight in ten. Most bulk selenides read about 0.7, as did Ge₂Sb₂Te₅, the best-measured film, while one laboratory's films and two Te-rich glasses mostly read high. It followed the changes among bulk Ge–Ga–Se glasses, but among like tellurides it did worse than assuming none. Other temperatures are unchecked, and many such glasses soften or crystallise below 600 K.", "at_300_k_w_per_m_k": 0.13, "along_x_y_and_z_at_300_k_w_per_m_k": [0.12, 0.138, 0.134], "by_temperature_w_per_m_k": {"100 K": 0.119, "150 K": 0.125, "200 K": 0.128, "250 K": 0.13, "300 K": 0.13, "400 K": 0.131, "500 K": 0.132, "600 K": 0.132}}, "dielectric_response": {"method": "Perturbation theory in r²SCAN+rVV10 by our DFT code, on one shifted k-point, with the ions' part from the harmonic modes at Γ. One soft mode can dominate that part in a cell.", "known_error": "These weren't checked against measurements, and defect levels in a quenched cell's gap can inflate them. In 99 chalcogenide cells the electronic constant was a median 6% above that of a method in VASP, and the static one 9%. In this cell, the program warned that the k-points may be too few for this response.", "electronic_dielectric_constant": 8.84, "static_dielectric_constant": 13.9, "mean_born_charges_e": {"Ge": 2.34, "Se": -1.43, "Te": -0.06}}, "run_times": ["r²SCAN+rVV10 relaxation, perturbation theory with a field and Allen–Feldman sums in our DFT code (100 atoms): 1,172 s on 16 vCPUs (AMD EPYC)."]}